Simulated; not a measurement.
{"formula": "AgCl", "space_group": "Fm-3m", "property": "relaxed structure and ground state", "method": {"name": "PBE+D3", "program": "dft", "in_general": "The crystal is relaxed with density functional theory in a plane-wave PAW code, using PBE+D3, with spin. That is PBE, a GGA functional, with the D3(BJ) correction for dispersion forces. DFT starts from a learned potential's guess (PET-MAD or PET-OMat) where that lies near the starting structure, and from the starting structure too where the guess goes far. A few collinear magnetic orders are tried wherever a moment survives, and the relaxation keeps the starting symmetry unless such an order lowers it. All this is at 0 K, for perfectly ordered crystals, without zero-point energy, spin–orbit coupling or a Hubbard U."}, "structure": {"cell": {"a": 5.511}, "sites": [["Ag", "4a", 0, 0, 0], ["Cl", "4b", 0.5, 0.5, 0.5]], "relaxed_in": "PBE+D3", "starting_structure": "a measured one from the Crystallography Open Database", "before_relaxation": {"space_group": "Fm-3m", "cell": {"a": 5.546}, "sites": [["Ag", "4a", 0, 0, 0], ["Cl", "4b", 0.5, 0.5, 0.5]]}}, "values": {"volume_Å3_per_atom": 20.92, "density_g_per_cm3": 5.69, "formation_energy_eV_per_atom": -0.484, "band_gap_eV": 0.91, "least_direct_gap_eV": 3.05, "magnetic_order": "none"}, "measured": ["Measured at an unlisted temperature: a = 5.546 Å (Hull and Keen, Physical Review B, 1999; COD 9011666). The relaxed volume is 1.9% smaller."], "notes_on_the_results": {"notes": ["Relaxed AgCl: space group Fm-3m, 2 atoms in the primitive cell, 20.92 Å³ per atom, 5.69 g/cm³", "Neighbours: Ag has 6 Cl at 2.76 Å [AgCl₆ octahedron]. Cl has 6 Ag at 2.76 Å. The shortest Ag–Ag distance is 3.90 Å.", "Formation energy: −0.484 eV per atom, from fcc Ag (space group Fm-3m) and Cl₂ molecules.", "Magnetism: no moments. No lower state came from starting with parallel or opposed spins.", "Band gap (PBE+D3): 0.91 eV, indirect, from L to Γ. The least direct gap is 3.05 eV, at a point near k = (0.11, 0.11, 0). Here k is in the reciprocal axes of the conventional cell."]}, "run_times": {"this_calculation": ["PBE+D3 single point, 6 runs: from 1 s (2 atoms, 6×6×6 k-mesh, spin-polarised) to 3 s (4 atoms, 256 k-points, spin-polarised, light settings) on 4 vCPUs, summing to 9 s.", "PBE+D3 relaxation (2 atoms, 432 k-points, 4 steps): 2 s on 4 vCPUs (Intel Xeon).", "PBE+D3 single point with band energies, 3 runs (2 atoms, 8×8×8 k-mesh): from 1 s (bands at 108 k-points) to 3 s (bands at 12 k-points) on 4 vCPUs (Intel Xeon), summing to 5 s.", "s-dftd3, D3 dispersion energies at several volumes (2 atoms): 2 s on 4 vCPUs (AMD EPYC).", "Together these used 72 vCPU-seconds."]}}